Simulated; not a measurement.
{"material": "amorphous Sb₅₅Te₄₀S₅", "family": "selector and phase-change alloys", "design": {"base": "Sb", "second": "S", "second_percent": 5, "third": "Te", "third_percent": 40, "fourth": null, "fourth_percent": 0}, "nominal_atomic_percent": {"S": 5.0, "Sb": 55.0, "Te": 40.0}, "method": "One cell of this glass, which learned potentials quenched from the melt and DFT then relaxed. One cell's values scatter about the glass's. The melts were cooled under a load, which was chosen to bring six trial glasses near their measured densities. So fast a quench leaves more disorder than a real glass has, and the composition may really crystallise or unmix. VASP then calculated the cells in r²SCAN+rVV10 at one k-point, without spin. A cell counts as relaxed if no force is over 0.15 eV/Å. A learned potential proposes how the ions follow a strain or a field, and directions in which it slides are pinned. That can leave one cell's modulus a fifth too high. The moduli are Voigt's averages, an upper bound. Neighbours are counted within 0.4 Å of the sum of their covalent radii but not across four-membered rings, and their means are over the atoms. The mean bond length averages each kind of bond's median. The formation energy is from the elements' crystals and molecules, whose runs had their own cutoff and k-meshes, with no correction. The electrons' responses are plain r²SCAN's. The spectrum is of independent electrons on a finer mesh, with the empty bands raised by HSE06's shift. Tauc's line is fitted where α is 100,000 to 400,000 per cm. The index is at 1550 nm, from that spectrum alone. The index leaves out the defects' absorption, below the Tauc gap or under 0.25 eV in r²SCAN. A nearly gapless cell's index can be a fifth from the others'.", "check_against_measurements": {"summary": "Against measurements on chalcogenide films and glasses, this method's mean error, and its root-mean-square error in a change, were: density 3% low and 4% (32 cases, and 1 with no value); Young's modulus 14% low and 20% (32 cases); index 7% high and 11% (18 cases); dielectric constant κ 4% high and 24% (8 cases, and 2 with no value); Tauc gap 22% low and 29% (27 cases). Over amorphous materials of all sorts, they were 1% high and 2% for 50 bond lengths, and 1% high and 13% for 53 coordination numbers. Between like materials the Tauc gap did no better than predicting no change. There were too few cases to judge dielectric constant κ. No formation energy or thermal conductivity was compared.", "properties": {"density": {"bar": "met", "least_change_taken_as_resolved": "10%"}, "Young's modulus": {"bar": "missed, with an error in a change of 20%, against a bar of 13% and 44% for predicting no change", "least_change_taken_as_resolved": "22%"}, "refractive index": {"bar": "missed, with an error in a change of 11%, against a bar of 3.5% and 22% for predicting no change", "least_change_taken_as_resolved": "13%"}, "mean bond length": {"bar": "missed, with an error in a change of 2.7% among films, against a bar of 2% and 22% for predicting no change", "least_change_taken_as_resolved": "4%"}, "mean coordination number": {"bar": "missed, with an error in a change of 13% (15% among films), against a bar of 10% and 69% for predicting no change", "least_change_taken_as_resolved": "17%"}}, "failed": {"Tauc gap, between like materials": "an error in a change of 29%, against a bar of 9% and 24% for predicting no change"}}, "atoms_in_the_cell": {"S": 5, "Sb": 56, "Te": 41}, "density_g_per_cm3": 5.843, "youngs_modulus_gpa": 21.883, "mean_coordination": 2.745, "mean_bond_length_angstrom": 2.858, "formation_energy_ev_per_atom": 0.027, "refractive_index": 5.018, "tauc_gap_ev": 0.445, "bulk_modulus_gpa": 17.935, "shear_modulus_gpa": 8.438, "hse06_gap_between_levels_at_gamma_ev": 0.32, "failures": ["It gave no response to a field. Its gap in r²SCAN is under 0.25 eV, which is too narrow for a finite field."], "structure_from_the_learned_potential": {"cubic_cell_side_angstrom": 14.898, "positions_angstrom": {"S": [[7.479, 9.296, 3.901], [3.07, 14.173, 8.571], [10.215, 13.935, 11.179], [14.385, 1.974, 5.288], [11.608, 11.577, 8.595]], "Sb": [[2.404, 5.5, 0.651], [10.08, 2.106, 4.38], [8.839, 9.291, 10.954], [0.461, 11.154, 3.624], [0.987, 11.9, 14.543], [11.026, 6.066, 12.807], [1.786, 5.381, 11.632], [2.821, 11.303, 10.436], [2.789, 8.708, 8.893], [13.174, 11.691, 12.683], [11.052, 8.605, 7.453], [12.077, 0.62, 10.657], [1.708, 2.283, 6.25], [5.145, 10.953, 7.336], [11.437, 8.215, 14.767], [14.36, 2.429, 1.463], [7.995, 5.47, 10.047], [4.036, 6.833, 12.864], [9.891, 6.433, 3.98], [5.132, 7.773, 10.34], [4.754, 11.259, 13.886], [1.29, 0.584, 14.874], [5.722, 11.443, 4.574], [10.699, 4.631, 9.598], [12.643, 14.316, 2.285], [6.008, 8.863, 0.024], [0.87, 4.505, 2.879], [3.284, 1.796, 9.237], [9.783, 1.367, 1.54], [1.425, 5.141, 7.276], [14.044, 8.009, 4.597], [13.312, 10.479, 10.047], [10.799, 13.07, 13.523], [5.661, 13.983, 7.755], [7.46, 4.221, 14.181], [7.288, 2.66, 10.327], [11.887, 4.55, 3.049], [8.137, 10.007, 1.632], [5.515, 14.29, 1.381], [2.105, 13.962, 6.281], [4.756, 0.811, 11.669], [10.398, 5.817, 6.917], [14.123, 10.181, 1.209], [13.676, 3.4, 13.732], [13.285, 11.537, 5.642], [7.59, 5.058, 7.071], [8.518, 11.6, 5.191], [12.797, 2.427, 7.142], [4.514, 8.682, 2.451], [9.321, 11.773, 9.475], [7.666, 0.474, 4.571], [14.048, 6.383, 8.677], [8.212, 6.615, 12.702], [2.221, 9.833, 12.863], [4.506, 5.234, 5.035], [14.382, 14.095, 11.716]], "Te": [[3.305, 11.914, 1.455], [0.736, 7.891, 10.736], [0.007, 6.075, 13.862], [12.747, 0.353, 14.035], [8.872, 2.292, 12.707], [6.035, 7.234, 6.387], [6.964, 1.904, 1.665], [5.192, 5.887, 2.339], [9.525, 10.225, 13.511], [6.625, 14.035, 10.422], [5.498, 2.122, 7.539], [3.88, 1.576, 0.438], [11.511, 7.827, 10.563], [8.092, 4.227, 4.063], [0.357, 12.455, 9.315], [6.885, 13.328, 14.037], [11.461, 9.475, 4.635], [10.59, 3.969, 0.506], [11.755, 11.72, 1.473], [9.092, 7.29, 1.218], [13.355, 5.476, 5.703], [5.042, 4.168, 12.653], [4.481, 14.28, 4.742], [1.182, 2.314, 12.577], [8.508, 13.355, 2.75], [3.635, 5.0, 9.051], [2.855, 2.599, 3.697], [14.467, 3.133, 9.28], [9.477, 2.245, 8.545], [0.478, 13.902, 2.911], [2.929, 13.721, 12.428], [12.594, 14.641, 8.011], [13.289, 6.701, 1.897], [8.534, 13.99, 6.965], [11.745, 13.825, 4.938], [14.49, 8.936, 7.362], [2.489, 11.109, 6.451], [5.985, 10.401, 11.109], [8.353, 9.604, 7.631], [1.987, 8.211, 1.29], [2.361, 7.049, 5.287]]}}, "structure_relaxed_by_dft": {"cubic_cell_side_angstrom": 15.139, "positions_angstrom": {"S": [[7.225, 9.082, 4.007], [3.177, 14.319, 8.629], [10.592, 14.371, 11.235], [14.681, 2.12, 5.377], [11.868, 11.761, 8.795]], "Sb": [[2.399, 5.568, 0.633], [10.079, 2.337, 4.457], [8.963, 9.393, 11.2], [0.383, 11.533, 3.744], [0.841, 11.973, 14.737], [11.002, 6.197, 13.035], [1.874, 5.401, 11.721], [2.876, 11.426, 10.76], [2.794, 8.957, 9.166], [13.144, 11.7, 12.929], [11.287, 8.664, 7.622], [12.646, 0.611, 10.86], [1.806, 2.32, 6.302], [5.238, 11.082, 7.337], [11.411, 8.407, 14.893], [14.635, 2.407, 1.333], [8.085, 5.359, 10.198], [4.149, 6.756, 12.993], [10.338, 6.566, 3.964], [5.138, 7.83, 10.461], [4.771, 11.431, 14.169], [1.459, 0.554, 14.901], [6.086, 11.365, 4.592], [10.854, 4.73, 9.651], [12.683, 14.595, 2.482], [6.006, 9.055, 0.163], [0.854, 4.456, 2.814], [3.419, 1.595, 9.458], [9.792, 1.545, 1.623], [1.524, 5.324, 7.415], [14.495, 8.088, 4.616], [13.491, 10.59, 10.271], [10.921, 13.434, 13.539], [5.74, 14.126, 7.712], [7.516, 4.248, 14.317], [7.571, 2.51, 10.476], [12.219, 4.584, 3.045], [8.113, 10.019, 1.875], [5.422, 14.751, 1.363], [2.216, 14.33, 6.298], [5.028, 0.656, 11.78], [10.477, 5.938, 7.014], [14.223, 10.438, 1.413], [13.888, 3.444, 13.885], [13.444, 11.798, 5.828], [7.706, 5.173, 7.171], [8.853, 11.993, 5.169], [13.151, 2.425, 7.298], [4.408, 8.823, 2.572], [9.549, 11.855, 9.624], [7.616, 0.738, 4.695], [14.357, 6.69, 8.568], [8.154, 6.667, 12.761], [2.249, 9.932, 13.134], [4.487, 5.462, 5.174], [14.596, 14.083, 12.196]], "Te": [[3.188, 12.162, 1.372], [0.742, 7.908, 10.928], [0.032, 6.05, 14.072], [12.835, 0.262, 14.342], [9.044, 2.308, 12.952], [6.064, 7.36, 6.654], [6.971, 2.076, 1.909], [5.152, 6.076, 2.457], [9.476, 10.31, 13.845], [6.79, 14.127, 10.381], [5.473, 2.113, 7.618], [3.891, 1.814, 0.297], [11.729, 7.897, 10.838], [8.261, 4.541, 4.134], [0.418, 12.512, 9.693], [6.829, 13.488, 14.401], [11.846, 9.556, 4.822], [10.76, 4.044, 0.588], [11.888, 12.03, 1.502], [9.22, 7.418, 1.343], [13.838, 5.572, 5.7], [5.179, 4.126, 12.641], [4.503, 14.422, 4.687], [0.933, 2.116, 12.585], [8.468, 13.826, 2.937], [3.696, 5.062, 9.286], [2.899, 2.64, 3.744], [14.751, 3.576, 9.314], [9.791, 2.229, 8.688], [0.315, 14.209, 2.903], [2.989, 14.091, 12.598], [13.632, 14.997, 8.331], [13.451, 6.862, 1.924], [8.65, 14.146, 7.009], [11.865, 14.062, 5.12], [14.987, 9.216, 7.341], [2.63, 11.346, 6.511], [6.147, 10.429, 11.29], [8.686, 9.708, 7.809], [1.919, 8.263, 1.297], [2.48, 7.458, 5.53]]}}, "run_times": ["melt and quench on a learned NEP in LAMMPS, and an anneal on PET-MAD-S 1.6, 6 runs (98 to 102 atoms): 864 to 1,471 s each on 4 vCPUs (AMD EPYC).", "r²SCAN+rVV10 relaxation in VASP, 6 runs (98 to 102 atoms): 886 to 1,408 s each on 16 vCPUs (AMD EPYC, Intel Xeon).", "r²SCAN response to a field in VASP (98 atoms): 4,357 s on 16 vCPUs (AMD EPYC).", "r²SCAN+rVV10 force constants in VASP (98 atoms): 787 s on 16 vCPUs (AMD EPYC).", "r²SCAN+rVV10 elastic constants in VASP, 6 runs (98 to 102 atoms): 1,351 to 2,185 s each on 16 vCPUs (AMD EPYC).", "HSE06 levels in VASP, 4 runs (98 to 102 atoms): 201 to 314 s each on 16 vCPUs (AMD EPYC).", "r²SCAN optical spectrum in VASP, 4 runs (98 to 102 atoms): 816 to 1,234 s each on 16 vCPUs (AMD EPYC).", "r²SCAN response to a field in VASP, with no result, 3 runs: 115 to 261 s each on 16 vCPUs (AMD EPYC)."]}